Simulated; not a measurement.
{"property": "XPS core-level shifts at a defect", "host": "α-quartz SiO₂", "formula": "SiO2", "space_group": "P3_221", "defect": "S on a site of O next to a vacancy of Si", "symbol": "S_O–v_Si(+2)", "charge": 2, "series": ["Core-level shifts of S in α-quartz SiO₂", "Core-level shifts of the host's atoms around a guest on a site of O next to a vacancy of Si in α-quartz SiO₂"], "method": "Every value is calculated by DFT, and not measured, in the plane-wave PAW program VASP 6.6.1. The cell has 144 sites, on a lattice from r²SCAN in our DFT code, with one mean-value k-point, a cutoff of 410 eV and the PAW files O, S_GW and Si_GW. The start is the lowest state of this charge in an earlier search of many sites, shapes and spins, in r²SCAN and HSE06. Its relaxation is in the meta-GGA r²SCAN, as a closed shell. That state's bonds, charges and core levels are used to choose at most three atoms, within 5.5 Å of the defect. On that structure, r²SCAN, the screened hybrid HSE06 and the GGA PBEsol give each one's binding energy as the difference of two total energies (ΔSCF), without and with a whole core hole. Its electron leaves the cell, the valence electrons relax, and the atoms and the other core electrons are held. The hole has no spin, and there is no spin–orbit coupling. Such an energy holds a constant of the PAW file, so only its shift is given, from a reference in the same supercell. Our own code aligns each cell with the perfect one by its far atoms' core levels, and takes out the potential of a charged defect's images, as Kumagai and Oba's point charges (Phys. Rev. B 89, 195205) in the crystal's calculated static permittivity. Bader charges are from critic2, with the smooth valence density summed in the whole density's basins, so they can differ from all-electron ones. The warm-ups start from neutral atoms' density, which in a charged cell draws a harmless warning from VASP's mixer (BRMIX).", "definitions": "A positive shift is to a higher binding energy. It's that between two peaks of one sample, with one Fermi level, in the limit of few defects. A defect that moves the Fermi level also moves all the peaks together, which isn't counted. A charged defect's own potential is counted, with no screening by free carriers or by a nearby defect of the other sign. The initial-state part is from the Kohn–Sham core level in the ground state, and the screening part is the rest, which is negative where the electrons screen the hole better than at the reference. The final state is the one that an SCF with a closed shell reached, and there are no satellites, widths or intensities. Few atoms lie beside a dilute defect, so a shift doesn't show that its peak could be seen. A small v is a vacancy.", "lab_check": "This method missed its lab check, whose mark was a mean miss of 25%. On 36 shifts of a host's atom with one or two known bonds changed, r²SCAN's mean miss was 0.63 eV, or 56% of the measured shifts' mean size (59% in HSE06 and 52% in PBEsol). Of the 34 that were measured at 0.3 eV or more, it gave 33 the right sign and 1 almost no shift, but it gave the smaller shift of Si–H in silicon the wrong sign. All are lines of O, C, Si, Ge or As, so no metal's line was checked, and none was measured at a lone defect in a bulk crystal. They are of the same bond at a surface, at an interface or in a film, where its strain, screening and charge differ. Our shift was too large in 13 of the 14 where our defect was charged (mostly O–H), and too small in 15 of the 22 where it was neutral. On 6 shifts between two forms of a guest, mostly in heavily doped or implanted samples, r²SCAN's mean miss was 2.55 eV (89%), with every sign right. Most of that miss is from two shifts in SiO₂ between forms of opposite charge, which it made about 2.5 times too large.", "known_error": "In our tests in r²SCAN, a cell about twice as large moved 35 shifts at 16 charged defects by a mean 0.02 eV (1.5% of their mean size) and at most 0.08, and 12 shifts at 6 neutral ones by a mean 0.04 eV (6%) and at most 0.15, at a deep defect in silicon. A cutoff of 600 eV with harder PAW files for the light elements moved 20 shifts by a mean 0.01 eV (0.7%). Like atoms' core levels in the perfect cells differ by up to 0.04 eV, and mostly by under 0.01, so a shift of under 0.1 eV means little. Searching 61 defects again, with three times the random moves, found a lower state at 7 of their 183 stable charges (4%).", "notes": ["In r²SCAN the core levels of the atoms far from S_O–v_Si(+2) scatter by 0.17 eV, so its alignment is less sure, and any error in that moves all its shifts alike.", "In our tests on a few gas molecules, the frozen core of this PAW file for S made S 2p shifts about 6% larger than all-electron ΔSCF's in PySCF."], "lines": [{"line": "S 2p", "atom": "S2", "which": "the defect's own S", "neighbours_in_r²SCAN": "3 O at 1.54 to 1.57 Å", "Bader_charge_in_r²SCAN_e": 2.57, "against": "the line of S_O(0) in the same crystal", "shift_eV": {"r²SCAN": 8.43, "HSE06": 8.66, "PBEsol": 7.99}, "agreement_between_methods": "The three methods agree on the sign. They span 0.67 eV, or 8% of their mean size.", "parts_in_r²SCAN_eV": {"initial_state": 7.94, "screening": 0.49}, "alignment_and_images_included_in_r²SCAN_eV": 1.21, "reference_sites_in_r²SCAN": [{"neighbours": "2 Si at 2.07 to 2.08 Å", "Bader_charge_e": -1.39}]}, {"line": "O 1s", "atom": "O4", "which": "the O whose bonds the defect changes most, or one of several such, which is on or near a site of its own, 1.5 Å from the nearest part of the defect", "neighbours_in_r²SCAN": "1 S at 1.57 Å and 1 Si at 1.71 Å", "Bader_charge_in_r²SCAN_e": -1.39, "against": "the line of O in the perfect crystal", "shift_eV": {"r²SCAN": 2.87, "HSE06": 2.94, "PBEsol": 2.8}, "agreement_between_methods": "The three methods agree on the sign. They span 0.14 eV, or 5% of their mean size.", "parts_in_r²SCAN_eV": {"initial_state": 3.34, "screening": -0.47}, "alignment_and_images_included_in_r²SCAN_eV": 1.3, "reference_sites_in_r²SCAN": [{"neighbours": "2 Si at 1.61 to 1.62 Å", "Bader_charge_e": -1.62}]}, {"line": "O 1s", "atom": "O9", "which": "of the O at and around the defect, the one with the largest initial-state shift, which is on or near a site of its own, 1.8 Å from the nearest part of the defect", "neighbours_in_r²SCAN": "3 Si at 1.77 to 1.82 Å", "Bader_charge_in_r²SCAN_e": -1.65, "against": "the line of O in the perfect crystal", "shift_eV": {"r²SCAN": 3.46, "HSE06": 3.51, "PBEsol": 3.37}, "agreement_between_methods": "The three methods agree on the sign. They span 0.14 eV, or 4% of their mean size.", "parts_in_r²SCAN_eV": {"initial_state": 3.84, "screening": -0.38}, "alignment_and_images_included_in_r²SCAN_eV": 1.18, "reference_sites_in_r²SCAN": [{"neighbours": "2 Si at 1.61 to 1.62 Å", "Bader_charge_e": -1.62}]}], "structure_in_r²SCAN": {"shape": "One Si lies between the sites, with 4 O at 1.58 to 1.82 Å. One S lies between the sites, with 3 O at 1.54 to 1.57 Å. A 2-fold site of O is empty, 2.98 Å from the Si and 2.84 Å from the S. A 4-fold site of Si is empty, 4.40 Å from the Si and 1.26 Å from the S. A 4-fold site of Si is empty, 1.36 Å from the Si and 4.20 Å from the S. Those two atoms are 5.48 Å apart.", "largest_force_eV_per_Å": 0.02, "triplet_above_the_closed_shell_at_this_structure_and_k_point_eV": 5.71, "nearest_and_most_shifted_atoms": {"columns": "atom, x, y and z (Å from the defect's middle), Bader charge (e), and initial-state shift (eV; O 1s, S 2p and Si 2p) from its own site in the perfect crystal, or for one of the defect's own atoms from its reference", "rows": ["Si1 -1.453 1.640 -1.772 +3.21 +2.30", "S2 0.902 -2.105 1.469 +2.57 +7.94", "O3 -0.315 -1.196 1.711 -1.42 +3.45", "O4 0.924 -2.100 -0.097 -1.39 +3.34", "O5 2.074 -1.127 1.794 -1.41 +3.29", "O6 -1.808 2.296 -0.378 -1.61 +1.83", "O7 -1.861 0.111 -1.842 -1.60 +1.77", "O8 0.065 1.822 -2.246 -1.60 +1.86", "O9 -2.391 2.616 -2.984 -1.65 +3.84", "O10 2.767 -3.827 0.310 -1.61 +1.58", "Si11 1.901 -3.243 -0.913 +3.22 +1.88", "Si12 3.341 -1.470 2.884 +3.23 +1.83", "Si13 0.879 3.124 -2.798 +3.23 +1.47", "Si14 -1.700 -1.190 2.691 +3.23 +1.88", "Si15 -1.667 -1.207 -2.794 +3.23 +1.33", "O16 2.920 -2.831 3.630 -1.61 +1.64", "Si17 -4.067 3.013 -2.568 +3.22 +2.13", "Si18 -1.585 3.254 -4.419 +3.21 +2.11"]}, "references": {"S_O(0)": "One S lies 0.62 Å from a 2-fold site of O, with 2 Si at 2.07 to 2.08 Å."}, "primitive_cell_Å": ["4.9192 0.0000 0.0000", "-2.4596 4.2602 0.0000", "0.0000 0.0000 5.4160"], "supercell_matrix": [[-2, 1, 0], [-2, -3, 0], [2, 1, 2]], "nearest_image_Å": 13}, "run_times": ["r²SCAN relaxation in VASP, with core levels and a triplet's single point, 2 runs (143 to 144 atoms): 1,066 to 1,384 s each on 16 vCPUs (AMD EPYC, Intel Xeon).", "r²SCAN relaxation of the perfect cell in VASP, with core levels and Bader charges (144 atoms): 271 s on 16 vCPUs (Intel Xeon).", "r²SCAN single point in VASP, and its Bader charges in critic2, 3 runs (143 to 144 atoms): 183 to 202 s each on 16 vCPUs (AMD EPYC).", "r²SCAN single points without a core hole and with each, in VASP, from a semilocal warm-up, 3 runs (143 to 144 atoms): 248 to 670 s each on 16 vCPUs (AMD EPYC).", "HSE06 single point without a core hole, in VASP, from a semilocal warm-up, 3 runs (143 to 144 atoms): 592 to 708 s each on 16 vCPUs (AMD EPYC).", "HSE06 single point with a core hole, in VASP, from a semilocal warm-up, 5 runs (143 to 144 atoms): 463 to 1,137 s each on 16 vCPUs (AMD EPYC, Intel Xeon).", "PBEsol single points without a core hole and with each, in VASP, from a semilocal warm-up, 3 runs (143 to 144 atoms): 157 to 363 s each on 16 vCPUs (AMD EPYC).", "PBEsol single point without a core hole, in VASP, from a semilocal warm-up (144 atoms): 74 s on 16 vCPUs (Intel Xeon)."]}